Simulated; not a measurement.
{"formula": "La6Al2SiS14", "space_group": "P3", "property": "piezoelectric response", "method": {"name": "r²SCAN, from the Berry phases and stresses of strained cells, the Born charges and the vibrations at Γ, at 0 K", "program": "dft", "known_error": "In our tests of r²SCAN on three crystals like wurtzite, d₃₃ was 2 to 20% from the measured one, and a soft crystal's coefficients, or those whose electrons' and atoms' parts largely cancel, can be much further off."}, "notes": ["The coefficients are the independent ones of one domain, in Voigt's notation, with x along a and y in the plane of a and b. e is for a held strain, and d for a free crystal. Both change sign in the inverted crystal.", "The remaining notes are on the crystal's structure and ground state.", "The gap in r²SCAN is typically 20 to 30% too narrow, by our tests."], "structure": {"cell": {"a": 10.287, "c": 5.895}, "sites": [["La", "3d", 0.1009, 0.2999, 0], ["La", "3d", 0.46, 0.4311, 0.5121], ["Al", "1a", 0, 0, 0.5855], ["Al", "1b", "1/3", "2/3", 0.7407], ["Si", "1c", "2/3", "1/3", 0.0915], ["S", "1a", 0, 0, 0.2122], ["S", "1c", "2/3", "1/3", 0.7348], ["S", "3d", 0.1032, 0.5817, 0.9683], ["S", "3d", 0.1818, 0.4349, 0.5103], ["S", "3d", 0.2312, 0.1468, 0.73], ["S", "3d", 0.4487, 0.1903, 0.2288]], "relaxed_in": "r²SCAN", "starting_structure": "a guess, made by putting other elements into another crystal's structure, and relaxing or resizing it with learned potentials"}, "values": {"largest_longitudinal_e_C_per_m2": 0.45, "largest_longitudinal_d_pC_per_N": 12.8, "largest_shear_d_pC_per_N": 16.0, "size_of_hydrostatic_d_pC_per_N": 0.0, "largest_longitudinal_g_mV_m_per_N": 75.3, "largest_thickness_coupling_k2_percent": 1.6, "largest_shear_thickness_coupling_k2_percent": 3.5, "largest_clamped_film_e31f_C_per_m2": 0.65, "largest_harvesting_figure_GPa": 2.6, "e_C_per_m2": {"e11": -0.03, "e14": -0.03, "e15": -0.17, "e22": -0.02, "e31": -0.39, "e33": 0.45}, "d_pC_per_N": {"d11": -0.3, "d14": -0.7, "d15": -5.0, "d22": -0.4, "d31": -6.4, "d33": 12.8}, "elastic_constants_GPa": {"C11": 112, "C12": 40.3, "C13": 45.4, "C33": 80.7, "C44": 34.4, "C14": 2.2, "C15": 2.3}}, "ground_state": {"method": "r²SCAN", "program": "dft", "energy_above_hull_meV_per_atom": 0, "magnetic_order": "none"}, "notes_on_the_results": {"notes": ["The longitudinal e is largest in size along c, at +0.45 C/m². Of that, +0.17 comes from the electrons with the atoms held, and +0.28 from the atoms' shifts, to which the vibration at 102 cm⁻¹ (45% La and 45% S, by kinetic energy) gives +0.32.", "A plate's most nearly longitudinal thickness vibration has a coupling k² of up to 1.6%, with the plate's normal along c. Along it, the static permittivity with the cell held is 18.0, and the stiffness against stretching is 81 GPa. A shear thickness vibration's k² is up to 3.5%, with the normal along (x, y, z) = (0.06, 0.52, 0.85). Its motion is along (x, y, z) = (0.16, 0.76, −0.63), with an e of 0.37 C/m² in size and a stiffness at zero field of 24.9 GPa. The static permittivity along that normal is 17.3.", "In a film that its substrate holds in the plane, the transverse coefficient e₃₁,f, which is the charge on its faces for a stretch in the plane, is up to 0.65 C/m² in size, with the film's normal along (x, y, z) = (0.00, −0.08, 1.00). With that normal, e₃₁,f is −0.65 C/m² for a stretch along (x, y, z) = (1.00, −0.08, −0.01), against −0.63 for one across that. Of the −0.65, −0.16 comes from the electrons with the atoms held, and −0.49 from the atoms' shifts, to which the vibration at 55 cm⁻¹ (84% La and 15% S, by kinetic energy) gives −0.30. The harvesting figure e₃₁,f²/ε is up to 2.6 GPa, with the normal along (x, y, z) = (0.00, −0.08, 1.00), where the film's relative permittivity is 18.3.", "In size, the largest longitudinal d is 12.8 pC/N, along c. The largest voltage coefficient g of a plate with electrodes on its faces, which is d over the free crystal's permittivity, both along its normal, is 75.3 mV m/N, along c. The largest shear coefficient of any cut is 16.0 pC/N in size, with the field along (x, y, z) = (−0.39, −0.39, 0.83), and the shear in a plane that contains the field. The hydrostatic coefficient, which is the polarisation that an equal pressure on all sides gives, is 0.0 pC/N in size. For a field along the polar axis, in whichever sense gives the larger result, the least of the three principal strain coefficients is −6.4 pC/N."]}, "run_times": {"this_property": ["r²SCAN DFPT Γ-point phonons, permittivity and Born charges with their ground state (23 atoms, 36 k-points, further k-points of its own for the field's response): 1.9 min on 16 vCPUs (AMD EPYC).", "r²SCAN single point with Berry-phase polarisation (23 atoms, 45 k-points): 78 s on 4 vCPUs (Intel Xeon).", "r²SCAN single point with Berry-phase polarisation, 4 runs (23 atoms, 45 k-points): 16 to 24 s each on 16 vCPUs (AMD EPYC), summing to 80 s.", "Together these used 56 vCPU-minutes."]}}